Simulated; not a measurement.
{"film": "amorphous In–Ga–Zn oxide (In:Ga:Zn = 1:2:1)", "defect": "one added H", "series": "Added H atoms in amorphous In–Ga–Zn oxide (In:Ga:Zn = 1:2:1), from site to site", "method": "Plane-wave PAW DFT in our DFT code, at the one k-point (¼, ¼, ¼) and at the film's own fixed lattice. r²SCAN found the structures, with the middle of a smooth cutoff at 330 eV in the searches and then at 540 eV. HSE06, DD-PBE0 and HISS are single points at those structures, at 510 eV. DD-PBE0 has 1/ε∞ = 0.287 of exact exchange, by the film's calculated ε∞, and HISS is a double range-separated hybrid. An even number of electrons was relaxed without spin, and then tested for a lower magnetic state in r²SCAN, but in the hybrids only at saddles with a narrow gap. \"HSE06, relaxed\" is no single point, but has each structure converged again in HSE06. At each charge DFT relaxed starting structures about the site, and for a full shell that stayed there a learned potential proposed more. The lowest form at the site was taken, which needn't be the lowest in the cell. Where hops were searched, it then settled, step by step, into any lower minimum that it reaches with its electrons kept, either over less than 0.2 eV or, if that minimum is no hop away, by a way no higher than its lowest hop. Values are for the settled form unless they say otherwise. H was searched throughout one sphere, of radius 3.5 Å about an O, so its forms lie at different places. At +1 it's a hydroxyl. At −1 it was searched as H⁻ on metal, and separately as a hydroxyl beside two electrons that metals trap within 4.2 Å of the H, and a level takes the lower of those in each method unless it says otherwise. That second search mostly began by drawing two metals together as the O between them made way. It had no learned potential, hops or settling, so how fast its form arises is unknown, and charge 0 wasn't started from it. A hop moves an O or H by over 1.5 Å to another site, or changes what an H is bonded to. It keeps any trapped electrons at every minimum and saddle on its way, and in r²SCAN has a barrier back of at least 0.15 eV. Its barrier is r²SCAN's highest saddle over the start, with no zero-point energy or correction for images. Where it has several, those within 0.1 eV of that one were tested too, and some lower ones, as where its prefactor is large. Its rate adds the waiting time over any of them that lengthens the wait by a quarter or more in some method. An untested one may still be the slowest. A rate is along that one way, and counts no time in any minimum but the start. A hop's end may fall further. A single hop may be undone, so these aren't the activation energies of diffusion. Climbing-image nudged elastic bands (NEBs) ran towards the likeliest neighbouring minima. A saddle was sought at each hump, and any that converged was relaxed down both sides, until saddles, or NEBs with no hump, joined the two ends, or a few rounds had run. The lowest hops found are given, with each sort of end in turn. Rates are from harmonic transition-state theory with quantum modes and no thermal expansion, times Skodje and Truhlar's tunnelling factor for a parabolic barrier. A prefactor is one saddle's rate divided by exp(−barrier/kT), so it includes the zero-point energy, which the barrier leaves out. Every method's rate has r²SCAN's prefactor, in which any other mode within 15 cm⁻¹ of zero counts as 15. The modes are the whole cell's, at the lower cutoff. Structures and charges are r²SCAN's. In, Ga and Zn count as bonded to O within 2.65, 2.35 and 2.5 Å, and to H within 2.45, 2.2 and 2.25. A bond to O is broken or made if it passes that by 0.15 Å on both sides. Coordinates are in Å from the O, the vacant site, the H or the middle of two H.", "film's_making": "The film is modelled by 8 cubic, periodic and stoichiometric cells of 171 atoms, with no surface and no hydrogen of their own. A learned potential cooled each from a melt, at 10 K/ps from 1,900 to 700 K, at no pressure. r²SCAN relaxed the cells to zero pressure, though a cube keeps a shear stress of about 1 GPa, and aged them: it put a vacancy (neutral, and +2) or a proton at each O, or a hydride beside each metal atom, relaxed, undid that and relaxed again, and kept any form that was over 0.04 eV lower with no O–O or metal–metal bond. A wider search can still find lower ones. A sputtered or ALD film isn't made so, and its structure may differ.", "known_errors": "At 34 sites r²SCAN's search was repeated with twice the effort and another seed. Of their 50 lowest barriers, 37 stayed within 0.05 eV. The rest moved by a median of 24%, and three several-fold, mostly as the defect began in another form. At the full cutoff and with opposite finite differences, 12 hops' r²SCAN prefactors moved by 0.08 of a decade (root mean square; 20%), but the harmonic approximation itself wasn't tested. Converged again in cells eight times as large, in r²SCAN at the lower cutoff, 61 barriers moved by 0.10 eV (root mean square; 12% of their mean), and most where the defect rearranges the film widely. Nine more had saddles whose filled level lay over r²SCAN's conduction edge or within 0.3 eV of it, and at least four of those ionised. Even with their electrons kept at the defect, the nine fell by 25% on average (17% in HSE06 at those structures), and two by over 75%. At the same structures, 31 r²SCAN barriers differed in VASP by 0.05 eV (root mean square; 6%). Against the RPA at the same structures, 36 barriers of defects with H were on average 12% lower in r²SCAN, and 7 to 8% in HSE06 and DD-PBE0, while HISS's scattered by 12%. For 24 of bare vacancies, the root mean square difference was 5% in HSE06 and DD-PBE0, 10% in r²SCAN and 14% in HISS. ", "lab_check": "We found no measurement of single hops in a film, or of H⁻'s, so only H⁺'s long-range diffusion was tested. For H⁺ in crystalline In₂O₃, HSE06's diffusivity at 450 °C was 6 times the measured one, within our bar of 30 times, but its activation energy was 44% (0.21 eV) too high, which misses our bar of 25%. In amorphous InGaZnO₄, HSE06's diffusivity (a geometric mean of eight cells) was off from four measured ones by a factor of 12 (from the logarithms' root mean square), within the bar of 30, being about 12 times too low at 100 °C and 19 times too high at 400. Its activation energy was 54% (0.44 eV) over the slope through those four, which misses the bar of 25%, and the other methods' were 46 to 68% over. The search was widened after the first comparison, in which HSE06 had a factor of 14 and 61%. The four are from one study, by way of a later paper's figure, of films rich in H whose ratio we took to be 1:1:1, and don't lie on one line: deuterium's slope up to 200 °C is 0.89 eV, and H's from 300 °C is 1.29. In crystalline ZnO, where we set no bar as measured slopes disagree, HSE06's diffusivity at 300 °C was about 85 times two measured ones, which traps may lower. Models of films' anneals and transistors' drift that were built on like calculations have missed their tests against measurements.", "cell": {"atoms": "In18 Ga36 Zn18 O99", "side_Å": 13.03, "film's_density_g/cm³": 5.66}, "site": "cell 5, site 161, an O that was chosen at random, apart from its cell's others", "charges": [{"charge": "+1", "start": {"hydrogen_is": "a hydroxyl", "hydrogen": [{"nearest_O_Å": 0.967, "next_O_Å": 2.51, "between_those_O_Å": 3.26, "nearest_O's_metals": "Ga at 1.90 Å (4 O), Ga at 1.95 Å (5 O)", "Bader_charge_e": 0.6}]}, "search": "15 relaxations at neighbouring places, 24 NEBs and 29 saddles", "hops": [{"hop": "the proton moves to another O", "saddles_on_the_way": 1, "H_moves_Å": [3.94], "film's_change": {"furthest_move": "In by 0.59 Å", "move_over_0.5_Å": "1 In", "bonds_broken": "1 In–O, 1 Ga–O and 1 Zn–O", "bonds_made": "1 Zn–O"}, "saddle": {"its_unstable_mode_moves_most": "H", "hydrogen": [{"nearest_O_Å": 1.225, "next_O_Å": 1.28, "between_those_O_Å": 2.5, "nearest_O's_metals": "Ga at 1.89 Å (4 O), Ga at 1.89 Å (4 O)", "Bader_charge_e": 0.62}], "atoms_within_3.5_Å_of_the_moving_H_xyz": "H 0.00 0.00 0.00; O -0.57 0.06 1.08; O 0.60 -0.19 -1.12; Ga 0.51 -0.92 2.29; O 0.88 -2.15 0.99; Ga 0.26 1.16 -2.36; In -0.89 -2.51 -0.15; Ga -2.43 -0.16 1.25; Zn 2.49 -0.91 -1.13; O -2.86 -1.31 -0.10; O -1.42 1.76 -2.25; O -1.35 -2.18 -2.20; O 2.08 2.65 0.87; O 1.88 0.07 2.94", "imaginary_wavenumber_cm⁻¹": 1082}, "end": {"hydrogen_is": "a hydroxyl", "hydrogen": [{"nearest_O_Å": 0.973, "next_O_Å": 2.08, "between_those_O_Å": 2.85, "nearest_O's_metals": "Ga at 1.93 Å (4 O), Zn at 2.12 Å (4 O), Zn at 2.23 Å (4 O)", "Bader_charge_e": 0.61}]}, "end_over_the_start_eV": {"r²SCAN": 0.29, "HSE06": 0.29, "DD-PBE0": 0.31, "HISS": 0.38, "HSE06, relaxed": 0.28}, "barrier_eV": {"r²SCAN": 0.8, "HSE06": 0.87, "DD-PBE0": 0.93, "HISS": 1.08, "HSE06, relaxed": 0.87}, "barrier's_range_across_methods": {"eV": 0.28, "percent_of_their_mean": 31}, "zero-point_change_eV": -0.17, "rates": {"100 °C": {"prefactor_THz": 61000.0, "log10_of_the_rate_per_second": {"r²SCAN": 6.0, "HSE06": 5.0, "DD-PBE0": 4.2, "HISS": 2.2, "HSE06, relaxed": 5.0}, "range_in_decades": 3.8, "H's_rate_over_D's": 5.9}, "250 °C": {"prefactor_THz": 11000.0, "log10_of_the_rate_per_second": {"r²SCAN": 8.4, "HSE06": 7.7, "DD-PBE0": 7.1, "HISS": 5.7, "HSE06, relaxed": 7.7}, "range_in_decades": 2.7, "H's_rate_over_D's": 3.4}, "400 °C": {"prefactor_THz": 5100.0, "log10_of_the_rate_per_second": {"r²SCAN": 9.8, "HSE06": 9.2, "DD-PBE0": 8.8, "HISS": 7.6, "HSE06, relaxed": 9.2}, "range_in_decades": 2.1, "H's_rate_over_D's": 2.6}}, "notes": ["Its prefactor is unusually large, as the modes are much softer at the saddle. The harmonic rate may be too high."]}, {"hop": "the proton moves to another O", "saddles_on_the_way": 1, "H_moves_Å": [3.57], "film's_change": {"furthest_move": "Zn by 0.79 Å", "move_over_0.5_Å": "1 Zn and 1 O", "bonds_broken": "1 Zn–O", "bonds_made": "1 Ga–O and 1 Zn–O"}, "saddle": {"its_unstable_mode_moves_most": "H", "hydrogen": [{"nearest_O_Å": 1.205, "next_O_Å": 1.26, "between_those_O_Å": 2.4, "nearest_O's_metals": "Ga at 1.97 Å (6 O), Zn at 2.09 Å (5 O), In at 2.13 Å (6 O)", "Bader_charge_e": 0.6}], "atoms_within_3.5_Å_of_the_moving_H_xyz": "H 0.00 0.00 0.00; O -0.71 -0.69 -0.69; O 0.40 0.42 1.12; Ga -1.57 -0.74 1.08; In 0.81 -2.15 -0.94; Zn -0.32 2.35 0.84; O -2.26 1.05 0.80; Ga 1.78 -0.62 1.87; O -0.58 -2.38 1.42; O 2.27 -1.85 0.59; O 2.17 -0.64 -2.05; Zn -1.43 -0.79 -2.65; O 0.14 1.68 -2.79", "imaginary_wavenumber_cm⁻¹": 1052}, "end": {"hydrogen_is": "a hydroxyl", "hydrogen": [{"nearest_O_Å": 0.976, "next_O_Å": 2.25, "between_those_O_Å": 3.12, "nearest_O's_metals": "Ga at 2.04 Å (5 O), Zn at 2.16 Å (5 O), In at 2.19 Å (6 O)", "Bader_charge_e": 0.59}]}, "end_over_the_start_eV": {"r²SCAN": 0.23, "HSE06": 0.25, "DD-PBE0": 0.29, "HISS": 0.39, "HSE06, relaxed": 0.25}, "barrier_eV": {"r²SCAN": 0.95, "HSE06": 0.97, "DD-PBE0": 1.03, "HISS": 1.24, "HSE06, relaxed": 0.97}, "barrier's_range_across_methods": {"eV": 0.29, "percent_of_their_mean": 28}, "zero-point_change_eV": -0.16, "rates": {"100 °C": {"prefactor_THz": 1100.0, "log10_of_the_rate_per_second": {"r²SCAN": 2.3, "HSE06": 1.9, "DD-PBE0": 1.1, "HISS": -1.7, "HSE06, relaxed": 2.0}, "range_in_decades": 3.9, "H's_rate_over_D's": 5.2}, "250 °C": {"prefactor_THz": 210.0, "log10_of_the_rate_per_second": {"r²SCAN": 5.2, "HSE06": 5.0, "DD-PBE0": 4.4, "HISS": 2.4, "HSE06, relaxed": 5.0}, "range_in_decades": 2.8, "H's_rate_over_D's": 3.1}, "400 °C": {"prefactor_THz": 96.0, "log10_of_the_rate_per_second": {"r²SCAN": 6.9, "HSE06": 6.7, "DD-PBE0": 6.2, "HISS": 4.7, "HSE06, relaxed": 6.7}, "range_in_decades": 2.2, "H's_rate_over_D's": 2.5}}}, {"hop": "the proton moves to another O", "saddles_on_the_way": 1, "H_moves_Å": [1.9], "film's_change": {"furthest_move": "O by 0.60 Å", "move_over_0.5_Å": "1 O", "bonds_broken": "1 Ga–O"}, "saddle": {"its_unstable_mode_moves_most": "H", "hydrogen": [{"nearest_O_Å": 1.186, "next_O_Å": 1.29, "between_those_O_Å": 2.35, "nearest_O's_metals": "Ga at 1.89 Å (5 O), Ga at 1.98 Å (5 O), Zn at 2.09 Å (5 O)", "Bader_charge_e": 0.59}], "atoms_within_3.5_Å_of_the_moving_H_xyz": "H 0.00 0.00 0.00; O -1.12 -0.35 0.18; O 0.90 0.18 -0.91; Ga -0.67 -0.53 -1.74; Ga -2.12 1.25 0.02; Ga 2.31 -0.93 -0.60; O 0.30 -0.03 2.67; Zn -1.44 -0.88 2.18; O -0.86 2.60 0.29; O -1.66 1.13 -1.92; O -0.14 -2.48 -1.23; O 1.81 -2.04 0.88; Ga 0.26 -3.03 0.46; In -0.24 2.02 2.31; O -2.16 1.03 2.08; Ga 1.64 -1.25 2.55; Zn -0.31 2.88 -1.82; O -0.94 -2.79 1.78", "imaginary_wavenumber_cm⁻¹": 1037}, "end": {"hydrogen_is": "a hydroxyl", "hydrogen": [{"nearest_O_Å": 0.982, "next_O_Å": 1.97, "between_those_O_Å": 2.75, "nearest_O's_metals": "Ga at 1.92 Å (5 O), Ga at 1.98 Å (5 O), Zn at 2.29 Å (5 O)", "Bader_charge_e": 0.6}]}, "end_over_the_start_eV": {"r²SCAN": 0.71, "HSE06": 0.7, "DD-PBE0": 0.7, "HISS": 0.69, "HSE06, relaxed": 0.69}, "barrier_eV": {"r²SCAN": 0.98, "HSE06": 0.98, "DD-PBE0": 1.0, "HISS": 1.05, "HSE06, relaxed": 0.98}, "barrier's_range_across_methods": {"eV": 0.08, "percent_of_their_mean": 8}, "zero-point_change_eV": -0.1, "rates": {"100 °C": {"prefactor_THz": 360.0, "log10_of_the_rate_per_second": {"r²SCAN": 1.4, "HSE06": 1.3, "DD-PBE0": 1.1, "HISS": 0.3, "HSE06, relaxed": 1.3}, "range_in_decades": 1.0, "H's_rate_over_D's": 4.6}, "250 °C": {"prefactor_THz": 110.0, "log10_of_the_rate_per_second": {"r²SCAN": 4.6, "HSE06": 4.6, "DD-PBE0": 4.4, "HISS": 3.9, "HSE06, relaxed": 4.6}, "range_in_decades": 0.7, "H's_rate_over_D's": 3.0}, "400 °C": {"prefactor_THz": 59.0, "log10_of_the_rate_per_second": {"r²SCAN": 6.4, "HSE06": 6.4, "DD-PBE0": 6.3, "HISS": 5.9, "HSE06, relaxed": 6.4}, "range_in_decades": 0.6, "H's_rate_over_D's": 2.4}}}]}, {"charge": "−1", "start": {"hydrogen_is": "H on metal", "hydrogen": [{"nearest_O_Å": 2.589, "its_metals": "Ga at 1.56 Å (3 O)", "Bader_charge_e": -0.42}]}, "search": "22 relaxations at neighbouring places, 19 NEBs and 24 saddles", "ionising": "It can give electrons to the conduction band, as it becomes a hydroxyl. In r²SCAN the lowest such way found has its top 1.30 eV over the start. That is only an upper bound, and has no rate, since the band lies well over its true edge at this k-point.", "hops": [{"hop": "H moves among the metals", "saddles_on_the_way": 2, "at_the_highest": "a rearrangement on the way", "H_moves_Å": [3.03], "film's_change": {"furthest_move": "Ga by 1.27 Å", "move_over_0.5_Å": "1 Ga and 5 O", "bonds_broken": "1 In–O, 2 Ga–O and 2 Zn–O", "bonds_made": "1 In–O and 1 Ga–O"}, "saddle": {"its_unstable_mode_moves_most": "Ga", "hydrogen": [{"nearest_O_Å": 2.484, "its_metals": "Ga at 1.69 Å (3 O), In at 2.08 Å (4 O)", "Bader_charge_e": -0.5}], "moving_O's_metals": "Ga at 1.80 Å (4 O), Ga at 1.83 Å (4 O)", "atoms_within_3.5_Å_of_the_moving_O_xyz": "O 0.00 0.00 0.00; Ga -0.22 0.86 1.56; Ga -1.51 -0.93 -0.41; Ga 0.53 1.63 -1.96; O -0.83 -2.67 -0.24; O 0.63 0.03 -2.87; O -2.07 -0.40 -2.08; O 1.26 1.81 2.00; O 1.96 2.10 -0.90; O -2.79 -0.73 0.87; Ga 0.69 -2.89 0.76; O -1.63 2.04 1.64; O -0.63 -0.11 3.13; O -1.12 2.44 -1.93", "imaginary_wavenumber_cm⁻¹": 104}, "end": {"hydrogen_is": "H on metal", "hydrogen": [{"nearest_O_Å": 2.579, "its_metals": "In at 1.76 Å (4 O)", "Bader_charge_e": -0.39}]}, "end_over_the_start_eV": {"r²SCAN": 0.36, "HSE06": 0.33, "DD-PBE0": 0.33, "HISS": 0.31, "HSE06, relaxed": 0.33}, "barrier_eV": {"r²SCAN": 0.94, "HSE06": 0.92, "DD-PBE0": 0.91, "HISS": 0.87, "HSE06, relaxed": 0.92}, "barrier's_range_across_methods": {"eV": 0.07, "percent_of_their_mean": 7}, "zero-point_change_eV": 0.02, "rates": {"100 °C": {"prefactor_THz": 22.0, "log10_of_the_rate_per_second": {"r²SCAN": 0.7, "HSE06": 0.9, "DD-PBE0": 1.0, "HISS": 1.6, "HSE06, relaxed": 1.0}, "range_in_decades": 0.9, "H's_rate_over_D's": 1.1}, "250 °C": {"prefactor_THz": 26.0, "log10_of_the_rate_per_second": {"r²SCAN": 4.4, "HSE06": 4.6, "DD-PBE0": 4.6, "HISS": 5.0, "HSE06, relaxed": 4.6}, "range_in_decades": 0.7, "H's_rate_over_D's": 1.1}, "400 °C": {"prefactor_THz": 28.0, "log10_of_the_rate_per_second": {"r²SCAN": 6.4, "HSE06": 6.6, "DD-PBE0": 6.6, "HISS": 6.9, "HSE06, relaxed": 6.6}, "range_in_decades": 0.5, "H's_rate_over_D's": 1.0}}}, {"hop": "H moves among the metals", "saddles_on_the_way": 3, "at_the_highest": "a rearrangement on the way", "H_moves_Å": [2.71], "film's_change": {"furthest_move": "O by 1.46 Å", "move_over_0.5_Å": "4 O and 1 Ga", "bonds_broken": "1 In–O, 2 Ga–O and 3 Zn–O", "bonds_made": "1 In–O and 2 Ga–O"}, "saddle": {"its_unstable_mode_moves_most": "Ga", "hydrogen": [{"nearest_O_Å": 2.567, "its_metals": "Ga at 1.57 Å (3 O)", "Bader_charge_e": -0.43}], "moving_O's_metals": "Ga at 1.83 Å (4 O), Ga at 1.89 Å (4 O)", "atoms_within_3.5_Å_of_the_moving_O_xyz": "O 0.00 0.00 0.00; Ga -0.31 1.19 1.36; Ga -1.64 -0.70 -0.61; Ga 0.61 -2.26 0.46; O -0.94 -2.40 -0.54; Ga 0.36 1.93 -2.04; O -2.85 -0.37 0.69; O 1.12 2.26 1.56; O -2.06 0.04 -2.24; O -0.68 0.36 2.99; O 2.44 -1.90 0.60; O -1.68 2.40 1.26; O 0.65 0.55 -3.14; O 0.07 -2.49 2.31; O 1.83 2.62 -1.32", "imaginary_wavenumber_cm⁻¹": 145}, "end": {"hydrogen_is": "H on metal", "hydrogen": [{"nearest_O_Å": 2.346, "its_metals": "Zn at 1.58 Å (3 O), In at 2.05 Å (5 O), Zn at 2.15 Å (4 O)", "Bader_charge_e": -0.46}]}, "end_over_the_start_eV": {"r²SCAN": 0.46, "HSE06": 0.53, "DD-PBE0": 0.54, "HISS": 0.56, "HSE06, relaxed": 0.52}, "barrier_eV": {"r²SCAN": 1.1, "HSE06": 1.14, "DD-PBE0": 1.15, "HISS": 1.14, "HSE06, relaxed": 1.13}, "barrier's_range_across_methods": {"eV": 0.05, "percent_of_their_mean": 4}, "zero-point_change_eV": -0.03, "rates": {"100 °C": {"prefactor_THz": 75.0, "log10_of_the_rate_per_second": {"r²SCAN": -1.0, "HSE06": -1.5, "DD-PBE0": -1.7, "HISS": -1.5, "HSE06, relaxed": -1.3}, "range_in_decades": 0.7, "H's_rate_over_D's": 1.1}, "250 °C": {"prefactor_THz": 75.0, "log10_of_the_rate_per_second": {"r²SCAN": 3.3, "HSE06": 2.9, "DD-PBE0": 2.8, "HISS": 2.9, "HSE06, relaxed": 3.0}, "range_in_decades": 0.5, "H's_rate_over_D's": 1.0}, "400 °C": {"prefactor_THz": 74.0, "log10_of_the_rate_per_second": {"r²SCAN": 5.6, "HSE06": 5.3, "DD-PBE0": 5.3, "HISS": 5.3, "HSE06, relaxed": 5.4}, "range_in_decades": 0.4, "H's_rate_over_D's": 1.0}}}]}], "note_on_the_runs": "A run of rough relaxations has up to four, with the time of all and the steps of the longest.", "run_times": ["rough r²SCAN relaxations of a search, in our DFT code, 10 runs (172 atoms): 159 to 504 s each on 8 vCPUs (AMD EPYC, Intel Xeon).", "rough r²SCAN bands, with their saddles and descents, in our DFT code, 43 runs (172 atoms): 90 to 4,026 s each on 8 vCPUs (AMD EPYC, Intel Xeon).", "r²SCAN saddle search and single point, in our DFT code, 6 runs (172 atoms): 216 to 339 s each on 8 vCPUs (AMD EPYC, Intel Xeon).", "single points in HSE06, DD-PBE0, HISS, with the search for lower states, in our DFT code, 10 runs (172 atoms): 38 to 53 s each on one H200.", "HSE06 saddle search and single point, in our DFT code, 5 runs (172 atoms): 28 to 42 s each on one H200.", "r²SCAN relaxation and single point, in our DFT code, 5 runs (172 atoms): 185 to 355 s each on 8 vCPUs (AMD EPYC).", "HSE06 relaxation and single point, in our DFT code, 5 runs (172 atoms): 24 to 31 s each on one H200.", "the whole cell's rough r²SCAN force constants, by finite differences, in our DFT code, 7 runs (172 atoms): 170 to 206 s each on one H200.", "the whole cell's rough r²SCAN force constants, by finite differences, in our DFT code (172 atoms): 219 s on one H100.", "single points in r²SCAN, HSE06, DD-PBE0, HISS, with the search for lower states, in our DFT code, 2 runs (172 atoms): 54 to 73 s each on one H100."]}